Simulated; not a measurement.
{"formula": "BaCo2Ga3", "space_group": "Cmcm", "property": "Bader charges", "method": {"name": "r²SCAN, with Bader's analysis of the density", "program": "our DFT code", "known_error": "In our tests on over 100 crystals, our DFT code's and VASP's mean charges of an element differed by 0.01 e in the median, and by about 0.3 e at most, in perchlorates, where our DFT code's match a calculation with all the electrons."}, "notes": ["Sites are numbered by element in the order of the structure's list, and are given only where an element's atoms differ by 0.05 e or more.", "A Bader charge is not an oxidation state: in a salt it's usually smaller, and in an alloy it also counts how the atoms share the space.", "Our own script averages the atoms' charges, and gives any maximum of the density on a bond between two like atoms of a non-metal or metalloid to those atoms.", "Electrons between the atoms, as in an electride, count as an atom's unless the density has a maximum there.", "The remaining notes are on the crystal's structure and ground state.", "r²SCAN puts the magnetic metals Cr, Fe and Co too low in energy beside many of their compounds, so one that has been made can seem unstable, most of all where that element is among its competing phases.", "r²SCAN can give a metal moments that are too large, or that the real one lacks, and can choose the wrong order."], "values": {"mean_charges_e": {"Ba": 1.11, "Co": -0.27, "Ga": -0.19}, "charges_of_unlike_sites_e": {"Ga1": -0.12, "Ga2": -0.22}, "mean_basin_volumes_Å3": {"Ba": 25.0, "Co": 14.8, "Ga": 17.7}}, "structure": {"cell": {"a": 10.636, "b": 8.096, "c": 5.006}, "sites": [["Ba", "4c", 0, 0.1499, 0.25], ["Co", "8e", 0.2995, 0, 0], ["Ga", "4c", 0, 0.567, 0.25], ["Ga", "8g", 0.2011, 0.7713, 0.25]], "relaxed_in": "r²SCAN", "starting_structure": "a calculated one from the Alexandria database"}, "ground_state": {"method": "r²SCAN", "program": "our DFT code", "energy_above_hull_meV_per_atom": 46, "magnetic_order": "antiferromagnetic"}, "run_times": {"this_property": ["Our DFT code, r²SCAN single point with Bader charges (24 atoms, 216 k-points, spin-polarised): 87 s on 16 vCPUs (AMD EPYC)."]}}